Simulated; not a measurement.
{"film": "amorphous InGaZnO₄", "defect": "one H in an oxygen vacancy", "method": "Plane-wave PAW DFT in VASP 6.6.1, with the potentials In_d, Ga_d_GW, Zn, O and H, at 450 eV, in a periodic amorphous cell of about 72 metal atoms, made self-consistent at the one k-point (¼, ¼, ¼). Each run begins with a rough one in PBEsol, which in a charged cell gives a BRMIX warning, as it starts from neutral atoms. Every run is a single point at a structure that r²SCAN relaxed in our DFT code, in a cell that a learned potential had quenched. A defect's structure is a minimum from a search about one site. It needn't be the lowest there, nor its charge the stable one. The cell has one defect for about 100 O, and a uniform background cancels any charge. Its O are matched to the perfect film's by the least movement, which also names any vacant site, and a distance from the defect is from the nearest of that site and its H. r²SCAN and LAK are meta-GGAs, and HSE06 is a screened hybrid. A quadrupole coupling, as NMR sees it, is C_Q = eQV_zz/h, where V_zz is the largest principal value in size of the electric field gradient at the nucleus, with the atoms at rest and no spin. η is that tensor's asymmetry, from 0 to 1, and near 1 the sign of C_Q means little. Q is 2.85783 for ²H, −25.58 for ¹⁷O, 772 for ¹¹⁵In, 107 for ⁷¹Ga and 122 for ⁶⁷Zn, in mb (Pyykkö, Mol. Phys. 116, 1328, 2018), the last good to 8%. The cores are frozen, so their polarisation is left out. The atoms described are any H, any hydroxyl's O, the nearest metal to any H on metal and, where electrons are trapped, the nearby metal or pair of metals whose spheres gain most s electrons in r²SCAN. Beside an H, those must also match the metals that hold the electrons in our DFT code. If that leaves no O or no metal, the most changed one is added, which is that within 4 Å whose 1s level the defect moves most, up or down. In, Ga and Zn count as bonded to O within 2.65, 2.35 and 2.5 Å, and to H within 2.45, 2.2 and 2.25, and H to O within 1.3.", "film's_making": "The film is modelled by 8 cubic, periodic and stoichiometric cells of 168 atoms, with no surface and no hydrogen of their own. A learned potential cooled each from a melt, at 10 K/ps from 1,900 to 700 K, at no pressure. r²SCAN relaxed the cells to zero pressure, though a cube keeps a shear stress of about 1 GPa, and aged them: it put a vacancy (neutral, and +2) or a proton at each O, or a hydride beside each metal atom, relaxed, undid that and relaxed again, and kept any form that was over 0.04 eV lower with no O–O or metal–metal bond. A wider search can still find lower ones. A sputtered or ALD film isn't made so, and its structure may differ.", "known_errors": "Against PySCF's r²SCAN with all electrons in 11 small molecules, the gradients at In, Ga and Zn were on average 10 to 12% too small with the usual potentials, and 2 to 4% with semicore ones, which free the next s and p shells. With either they were about 4% too small at O, and 3% too large at H. In four cells of amorphous InGaZnO₄, semicore potentials raised In's by 10%, Ga's by 9% and Zn's by 4%. No value here is corrected for that. In five defects' cells with the usual potentials, a cutoff of 600 eV or four k-points moved an element's in r²SCAN by under 1% on average. No larger cell was tried, and no second code has repeated a film.", "lab_check": "Against seven measured couplings of Zn, Ga and O in crystalline oxides and hydroxides, r²SCAN's median miss was 20%, which misses our bar of 15%, LAK's 20% and HSE06's 18%. r²SCAN's were 20 to 26% too small at three Ga, 43% at the one Zn, and up to 17% too large at three O. With semicore potentials, which we tried afterwards, its median miss was 18%. We found none at In or H, or in a film.", "series": "Quadrupole couplings: single H atoms in oxygen vacancies in amorphous InGaZnO₄", "cell": {"name": "cell 2, site 164", "atoms_with_no_defect": "In24 Ga24 Zn24 O96", "side_Å": 12.93, "film's_density_g/cm³": 5.84}, "charge": "−1", "hydrogen_is": "H on metal", "metals_about_the_vacant_site_in_the_perfect_film": "InGaZn", "atoms_within_4_Å_of_the_defect_or_described_below,_by_their_numbers_in_this_cell,_xyz_in_Å": "the vacant site: -0.20 3.29 -2.33; H 167: 0.00 0.00 0.00; Ga 29: -1.05 2.14 -2.17; Zn 66: 1.31 0.10 -0.95; In 6: -0.65 4.58 -3.39; In 11: -1.52 -0.41 1.07; Zn 67: 1.13 3.02 -0.65; O 87: -0.70 2.32 -0.38; O 94: -0.28 -2.05 1.55; O 149: -2.36 -0.97 -0.85; O 99: 2.67 0.42 0.64; O 107: -0.42 0.57 -2.98; O 109: 2.18 1.84 -1.69; O 159: 1.41 -1.62 -1.90; O 127: -1.11 1.20 2.42; O 154: -2.89 1.99 -2.37; O 80: 0.83 4.52 0.41; O 132: 2.23 4.25 -4.15; Zn 53: -0.18 -1.42 -2.98; Zn 58: 2.79 2.46 -3.52; O 144: -2.72 5.01 -3.85; O 81: -1.63 6.35 -1.77; O 108: -0.16 4.75 -5.50; In 4: -0.07 1.00 -5.03; O 101: 1.69 1.98 -5.12; Zn 57: 3.18 -1.37 1.07; O 138: 2.48 5.63 -1.58; Zn 49: 2.51 1.17 2.39; O 119: -2.96 4.21 -0.10; In 8: -2.08 2.76 1.29; O 75: -1.92 2.01 -5.34; O 150: 0.60 -6.28 -3.65; In 0: -1.47 5.65 0.31; Ga 47: 2.33 5.90 -3.38; Zn 69: -3.93 3.52 -1.68; O 74: -3.51 1.35 0.83; Ga 28: -2.49 -2.73 -1.30; In 17: 0.84 -2.05 3.28; Ga 25: 1.45 3.69 -5.91; O 76: -3.06 -1.59 2.00; O 161: 1.45 0.00 3.72", "about_this_form": ["A wider search in r²SCAN has since found a lower form at this site and charge.", "Its H is bonded as at charge +1, and metals nearby trap the two further electrons. Except in Ga-rich films with no In, such forms nearly always lie over their site's form at +1 in HSE06, even with the Fermi level at the conduction edge."], "nuclei": [{"nucleus": "²H of atom 167", "is": "an H on metal", "neighbours_(and_how_many_O_each_metal_has)": "Zn at 1.62 Å (3 O), In at 1.91 Å (4 O); nearest O at 2.45 and 2.58 Å", "C_Q_MHz": {"r²SCAN": 0.093, "LAK": 0.096, "HSE06": 0.096}, "η": {"r²SCAN": 0.02, "LAK": 0.02, "HSE06": 0.03}}, {"nucleus": "¹⁷O of atom 138", "is": "the most changed O within 4 Å", "neighbours_(and_how_many_O_each_metal_has)": "Ga at 1.83 Å (4 O), Zn at 1.93 Å (4 O), Zn at 1.98 Å (5 O)", "from_the_defect_Å": 3.64, "in_the_perfect_film": "Ga at 1.87 Å (4 O), Zn at 2.00 Å (4 O), Zn at 2.05 Å (4 O), Zn at 2.15 Å (4 O)", "moved_from_there_Å": 0.34, "in_the_perfect_film_in_r²SCAN": {"C_Q_MHz": 2.59, "η": 0.87}, "C_Q_MHz": {"r²SCAN": 4.47, "LAK": 4.25, "HSE06": 4.58}, "η": {"r²SCAN": 0.36, "LAK": 0.36, "HSE06": 0.39}}, {"nucleus": "⁶⁷Zn of atom 66", "is": "the nearest metal to an H on metal", "neighbours": "O at 1.96, 2.08 and 2.12 Å; H at 1.62 Å; nearest metal Zn at 2.88 Å", "from_the_defect_Å": 1.62, "in_the_perfect_film": "O at 1.96, 1.97, 2.04 and 2.11 Å; nearest metal Zn at 2.84 Å", "moved_from_there_Å": 0.12, "in_the_perfect_film_in_r²SCAN": {"C_Q_MHz": 17.8, "η": 0.55}, "C_Q_MHz": {"r²SCAN": 21.3, "LAK": 21.9, "HSE06": 21.9}, "η": {"r²SCAN": 0.12, "LAK": 0.14, "HSE06": 0.12}}, {"nucleus": "¹¹⁵In of atom 6", "is": "a metal with a share of the trapped electrons", "neighbours": "O at 2.16, 2.18, 2.43 and 2.59 Å; nearest metal Ga at 2.75 Å", "from_the_defect_Å": 1.73, "in_the_perfect_film": "O at 2.02, 2.08, 2.13, 2.26 and 2.29 Å; nearest metal Zn at 3.02 Å", "moved_from_there_Å": 0.32, "s_electrons_gained_in_r²SCAN": 0.17, "in_the_perfect_film_in_r²SCAN": {"C_Q_MHz": 175, "η": 0.74}, "C_Q_MHz": {"r²SCAN": -334, "LAK": -346, "HSE06": -355}, "η": {"r²SCAN": 0.72, "LAK": 0.67, "HSE06": 0.7}}, {"nucleus": "⁷¹Ga of atom 29", "is": "a metal with a share of the trapped electrons", "neighbours": "O at 1.83, 1.86 and 1.87 Å; nearest metal In at 2.75 Å", "from_the_defect_Å": 1.43, "in_the_perfect_film": "O at 1.84, 1.84, 1.84 and 1.85 Å; nearest metal Zn at 2.94 Å", "moved_from_there_Å": 0.53, "s_electrons_gained_in_r²SCAN": 0.06, "in_the_perfect_film_in_r²SCAN": {"C_Q_MHz": 11.2, "η": 0.7}, "C_Q_MHz": {"r²SCAN": -11.9, "LAK": -11.0, "HSE06": -12.5}, "η": {"r²SCAN": 0.41, "LAK": 0.22, "HSE06": 0.43}}], "other_atoms_within_4_Å": {"columns": "the atom (and its neighbours), its distance from the defect in Å, C_Q in MHz in the perfect film in r²SCAN, the same here in r²SCAN, LAK and HSE06, and η here in r²SCAN", "rows": ["In 11 (4 O and 1 H, was 6 O) 1.91 -78 120 120 126 0.53", "Zn 67 (3 O, was 4 O) 2.16 -23.8 50.3 50.9 51.0 0.60", "O 87 (InGaZn) 2.23 4.76 5.56 5.32 5.72 0.72", "O 94 (In3) 2.58 4.91 5.33 4.89 5.63 0.50", "O 149 (In2Ga) 2.69 4.58 4.70 4.41 4.89 0.91", "O 99 (Zn4) 2.78 2.35 2.62 2.50 2.69 0.63", "O 107 (InGaZn) 2.80 4.36 4.83 4.46 5.09 0.72", "O 109 (Zn4) 2.86 1.69 2.40 2.34 2.43 0.35", "O 159 (GaZn2) 2.86 5.93 5.69 5.35 5.87 0.67", "O 127 (In3) 2.93 6.21 6.58 6.08 6.89 0.54", "O 154 (In2GaZn) 2.99 -2.27 -1.38 -1.25 -1.48 0.38", "O 80 (InGaZn2) 3.17 -2.81 3.29 3.11 3.36 0.56", "O 132 (Ga2Zn) 3.18 4.26 3.95 3.71 4.08 0.55", "Zn 53 (4 O) 3.31 20.0 17.1 17.4 17.6 0.23", "Zn 58 (4 O) 3.32 16.2 -15.7 -16.0 -16.3 0.94", "O 144 (In2Ga) 3.41 3.50 3.87 3.57 4.06 0.60", "O 81 (In2GaZn) 3.43 2.31 3.68 3.51 3.78 0.33", "O 108 (InGaZn2) 3.50 2.57 2.36 2.32 2.40 0.10", "In 4 (5 O) 3.54 -207 -186 -185 -198 0.59", "O 101 (InGaZn) 3.62 4.61 4.54 4.22 4.74 0.55", "Zn 57 (4 O) 3.63 -22.9 -22.4 -22.5 -23.7 0.36", "Zn 49 (4 O) 3.66 -23.4 -22.9 -23.2 -24.0 0.85", "O 119 (In2Zn) 3.67 5.15 4.59 4.25 4.82 0.81", "In 8 (5 O) 3.69 265 271 266 284 0.34", "O 75 (In2GaZn) 3.69 -2.30 -2.49 -2.37 -2.63 0.69", "O 150 (InGaZn2) 3.70 -2.41 -2.34 -2.19 -2.42 0.74", "In 0 (6 O) 3.77 -295 -260 -260 -276 0.79", "Ga 47 (4 O) 3.79 8.6 -9.3 -9.4 -9.7 0.64", "Zn 69 (4 O) 3.79 22.0 17.5 17.8 17.6 0.44", "O 74 (In2Zn, was In3Zn) 3.85 4.89 4.14 3.84 4.31 0.28", "Ga 28 (4 O) 3.92 28.2 21.8 22.0 22.7 0.16", "In 17 (6 O) 3.96 117 -146 -144 -155 0.74", "Ga 25 (5 O) 3.96 10.5 -9.9 -9.9 -10.2 0.41", "O 76 (InGaZn) 3.98 5.60 5.76 5.36 5.95 0.41", "O 161 (In3Zn) 4.00 2.10 2.31 2.07 2.52 0.29"]}, "run_times": ["r²SCAN ground state, with core levels and field gradients, in VASP, 2 runs (168 atoms): 720 to 1,333 s each on 16 vCPUs (AMD EPYC).", "LAK ground state, with core levels and field gradients, in VASP (168 atoms): 720 s on 16 vCPUs (Intel Xeon).", "HSE06 ground state, with core levels and field gradients, in VASP (168 atoms): 3,251 s on 16 vCPUs (Intel Xeon)."]}